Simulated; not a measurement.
{"formula": "ScIrAl2", "space_group": "Cmcm", "property": "plasma frequency and Fermi velocity", "method": {"name": "r²SCAN", "program": "The DFT code and BoltzTraP2 26.3.1", "known_error": "In our tests on 28 metals, its plasma frequencies missed the measured ones by 13% in the median and were mostly too high, most of all in the magnets Fe and FeSn, at 1.7 and 2.6 times the measured."}, "notes": ["BoltzTraP2 interpolated the bands from 4808 irreducible k-points. The sums over the Fermi surface are at 300 K, without spin–orbit coupling. The plasma frequency is Drude's, unscreened. All electrons are taken to have one mean free path λ, which isn't calculated. Correlations that make electrons heavier are left out."], "values": {"plasma_frequency_eV": 4.41, "rms_fermi_velocity_1e5_m_per_s": 4.79, "resistivity_times_mean_free_path_1e-16_ohm_m2": 12.9, "lowest_plasma_frequency_eV": 3.93, "highest_plasma_frequency_eV": 4.71, "resistivity_times_mean_free_path_along_best_axis_1e-16_ohm_m2": 11.8, "resistivity_times_mean_free_path_along_worst_axis_1e-16_ohm_m2": 15.4}, "structure": {"cell": {"a": 4.107, "b": 9.554, "c": 7.025}, "sites": [["Sc", "4c", 0, 0.0701, 0.25], ["Ir", "4c", 0, 0.7871, 0.25], ["Al", "8f", 0, 0.353, 0.0529]], "relaxed_in": "r²SCAN", "starting_structure": "a calculated one from the Alexandria database"}, "ground_state": {"method": "r²SCAN", "program": "dft", "energy_above_hull_meV_per_atom": 75, "magnetic_order": "none"}, "notes_on_the_results": {"notes": ["The plasma frequency is 4.71 eV along a, 4.54 along c and 3.93 along b, with a root mean square of 4.41. On their own k-mesh, these sums have 0.56 states per eV and atom at the Fermi level.", "The resistivity times λ is 11.8 × 10⁻¹⁶ Ω m² along a, 12.0 along c and 15.4 along b, with a harmonic mean of 12.9."]}, "run_times": {"this_property": ["r²SCAN single point with band energies (8 atoms, 320 k-points, bands at 102 k-points): 17 s on 4 vCPUs (Intel Xeon).", "r²SCAN single point with band energies, 10 runs (8 atoms, 320 k-points): from 6 s (bands at 264 k-points) to 20 s (bands at 1,603 k-points) on 16 vCPUs, summing to 2.0 min.", "BoltzTraP2, band interpolation and Boltzmann transport, 4 runs (8 atoms, 5 bands): from 7 s (102 irreducible k-points) to 27 s (1,777 irreducible k-points) on 4 vCPUs (AMD EPYC), summing to 51 s.", "BoltzTraP2, band interpolation and Boltzmann transport (8 atoms, 5 bands, 4,808 irreducible k-points): 67 s on 32 vCPUs (Intel Xeon).", "Together these used 73 vCPU-minutes."]}}